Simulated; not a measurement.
{"conductor": "Ru (hcp)", "boundary": "(21-31) twin boundary", "disorientation_deg": 32, "guest": "P", "series": ["The resistance that guests add to the (21-31) twin boundary of Ru (hcp)", "The resistance that P adds to conductors' grain boundaries"], "method": "Landauer transmission at zero bias between two semi-infinite perfect crystals, from plane-wave PAW DFT in our DFT code, in r²SCAN, PBEsol and LAK (the meta-GGA of Lebeda, Aschebrock and Kümmel), all on one structure. The junction's potential comes from a slab of 109 atoms, with about 15 Å or more of each crystal, k-points that span 38 Å or more, a Gaussian smearing of 0.1 eV and no search for lower electronic states. Each crystal's potential comes from a bulk run of its own. The plane waves fade out smoothly around 450 eV in r²SCAN, 360 eV in PBEsol and 570 eV in LAK. The conductance per area, G, is averaged over the electrons' energies at 300 K, with the atoms at rest, and is summed over 442 inequivalent k-points in r²SCAN, which the program refined. With G₁ and G₂ the perfect crystals' ballistic conductances, the specific resistance is 1/G − (1/G₁ + 1/G₂)/2, a formula that takes the arriving electrons' directions to be randomised. 1 fΩ m² is 10⁻¹⁵ Ω m². Those sizes and methods are of the cell with 3.21 guests per nm². The clean boundary has the same cutoffs, in its own repeat.", "structure_found_by": "The clean boundary is flat, ordered and at 0 K. 1,665 trials on interatomic potentials, ranked by the learned potential PET-MAD, proposed its forms. r²SCAN relaxed the best in a periodic bicrystal, whose boundaries are about 12 Å apart, and this is the lowest that ended soundly, or the simplest that ties with it. It was then set between two perfect crystals at r²SCAN's lattice, which were held at the offset of that bicrystal's grains, and r²SCAN relaxed the 18 Å between them again, in a slab with about 7 Å or more of each. At 1.07 guests per nm², a learned potential proposed the guest's sites, r²SCAN relaxed 6 of them, and the lowest sound one was taken. Each denser cell starts from that site in a smaller repeat, with no new search, so it needn't be the lowest form at its coverage, and whether it would form wasn't calculated. Every cell was relaxed as a bicrystal with guests at one of its two boundaries, whose grains could part and slide, and then between perfect crystals as the clean one was. The guests are an ordered array, and not a random one. The dilute guest had no moment over 0.1 μB, so no cell has spin.", "tests": "On 15 ordered grain boundaries in 11 conductors, 25 Å of each crystal in the slab changed the resistance by at most 0.5%. Relaxing a region about 10 Å thicker around each of those boundaries changed its resistance by at most 2%. As a second code, SIESTA with TBtrans repeated 200 of our smaller ordered boundaries in PBEsol, on the same structures and by the same formula. Of those, 95 had a guest, and 183 were drawn at random. It gave no result on 2 more. Our DFT code's whole resistance differed from SIESTA's by a median 1.3%, and by at most 20%. In seven null tests, in which the guest was the host's own atom in a shaken supercell, the resistance came within 1.5% of the clean boundary's, and our margin for a real change is twice that. Without the refined run, what the guests add in the main method moved by a median 0.2% of the clean boundary's resistance, and by at most 3%, in 51 cells of 19 cases. A null test at copper's coherent twin was then 3.6% off, so without that run the margin is 7% at a boundary that reflects under a tenth.", "lab_check": "We found no usable measurement of what a known amount of an impurity adds to a boundary's resistance. On elemental metals' clean boundaries this method missed its lab check, as in earlier studies, since real polycrystals resisted up to several times as much.", "the_dilute_site": {"about": "In r²SCAN, PBEsol and RPBE, on r²SCAN's structures, scaled to each method's lattice, at a fixed length and at 0 K. A negative energy favours the boundary over the guest's lowest site in the bulk. In 20 tests, twice the area moved such an energy by about 0.04 eV on average (3 to 6% of the mean size), and by 0.2 eV at most. The lab check above isn't of these energies.", "sort": "an added atom", "distance_from_the_boundary's_plane_A": 0.4, "segregation_energy_eV": {"r²SCAN": -2.0, "PBEsol": -2.02, "RPBE": -1.95}}, "by_coverage": [{"guests_per_nm2": 1.07, "guests'_spacing_along_their_rows_and_between_those_A": [8.9, 10.5], "doubts": ["Some of these results are doubtful; see the notes after them."], "results": {"r²SCAN": {"specific_resistance_fOhm_m2": 0.769, "conductance_per_fOhm_m2": 0.7004, "perfect_crystal's_ballistic_conductance_per_fOhm_m2": 1.52, "percent_of_channels_reflected": 53.9, "program's_estimate_of_the_k_sum's_error_in_the_conductance_percent": 0.8}, "PBEsol": {"specific_resistance_fOhm_m2": 0.77, "conductance_per_fOhm_m2": 0.6982, "perfect_crystal's_ballistic_conductance_per_fOhm_m2": 1.51, "percent_of_channels_reflected": 53.8, "program's_estimate_of_the_k_sum's_error_in_the_conductance_percent": 0.8}, "LAK": {"specific_resistance_fOhm_m2": 0.777, "conductance_per_fOhm_m2": 0.697, "perfect_crystal's_ballistic_conductance_per_fOhm_m2": 1.52, "percent_of_channels_reflected": 54.2, "program's_estimate_of_the_k_sum's_error_in_the_conductance_percent": 0.8}}, "clean_boundary's_specific_resistance_fOhm_m2": {"r²SCAN": 0.767, "PBEsol": 0.767, "LAK": 0.778}, "added_resistance_fOhm_m2": {"r²SCAN": 0.002, "PBEsol": 0.003, "LAK": -0.001}, "added_as_percent_of_the_clean": {"r²SCAN": 0, "PBEsol": 0, "LAK": 0}, "agreement": "The change is within our margin of 3% in every method.", "in_r²SCAN": {"guest's_neighbours_within_1.25_times_its_shortest_bonds_A": {"Ru": [2.2, 2.25, 2.26, 2.32, 2.36, 2.43, 2.64, 2.65]}, "widening_over_the_clean_boundary_A": 0.09, "grains'_slide_from_the_start_A": 0.07, "largest_change_in_a_distance_under_3.5_A_from_the_start_A": 0.04, "guest's_Bader_charge_e": -0.15}, "notes_on_the_results": {"doubts": ["In r²SCAN and PBEsol and LAK this cell or the clean one lacks the second, refined self-consistent run, so their difference is less sure."]}}, {"guests_per_nm2": 3.21, "guests'_spacing_along_their_rows_and_between_those_A": [5.0, 6.2], "doubts": ["Some of these results are doubtful; see the notes after them."], "results": {"r²SCAN": {"specific_resistance_fOhm_m2": 0.739, "conductance_per_fOhm_m2": 0.7145, "perfect_crystal's_ballistic_conductance_per_fOhm_m2": 1.51, "percent_of_channels_reflected": 52.8, "program's_estimate_of_the_k_sum's_error_in_the_conductance_percent": 0.8}, "PBEsol": {"specific_resistance_fOhm_m2": 0.741, "conductance_per_fOhm_m2": 0.7117, "perfect_crystal's_ballistic_conductance_per_fOhm_m2": 1.51, "percent_of_channels_reflected": 52.8, "program's_estimate_of_the_k_sum's_error_in_the_conductance_percent": 0.8}, "LAK": {"specific_resistance_fOhm_m2": 0.745, "conductance_per_fOhm_m2": 0.7121, "perfect_crystal's_ballistic_conductance_per_fOhm_m2": 1.52, "percent_of_channels_reflected": 53.0, "program's_estimate_of_the_k_sum's_error_in_the_conductance_percent": 0.8}}, "clean_boundary's_specific_resistance_fOhm_m2": {"r²SCAN": 0.767, "PBEsol": 0.767, "LAK": 0.778}, "added_resistance_fOhm_m2": {"r²SCAN": -0.028, "PBEsol": -0.026, "LAK": -0.033}, "added_as_percent_of_the_clean": {"r²SCAN": -4, "PBEsol": -3, "LAK": -4}, "agreement": "All 3 methods with a value have it lower the resistance, by 3% to 4%.", "in_r²SCAN": {"guest's_neighbours_within_1.25_times_its_shortest_bonds_A": {"Ru": [2.24, 2.24, 2.32, 2.34, 2.38, 2.46, 2.6, 2.62]}, "widening_over_the_clean_boundary_A": 0.27, "grains'_slide_from_the_start_A": 0.23, "largest_change_in_a_distance_under_3.5_A_from_the_start_A": 0.24, "guest's_Bader_charge_e": -0.18}, "notes_on_the_results": {"doubts": ["In r²SCAN and PBEsol and LAK this cell or the clean one lacks the second, refined self-consistent run, so their difference is less sure."]}}], "the_boundary": {"about": "In r²SCAN, for the clean boundary in the periodic bicrystal. A bond joins atoms within 3.24 Å. An atom is disturbed if its neighbours lie, as a root mean square, over a tenth of the shortest bond from their places in either grain.", "lattice_constants_A": [2.704, 2.704, 4.262], "energy_J_m2": 1.965, "excess_volume_A3_per_A2": 0.3, "repeat's_area_A2": 31.1, "the_boundary's_plane_is": "no mirror or glide plane", "disturbed_atoms_per_nm2": 35.3, "net_bonds_missing_per_nm2": 22.5, "shortest_distances_A": {"bicrystal": {"Ru–Ru": 2.33}, "bulk": {"Ru–Ru": 2.64}}}, "structure_at_3.21_guests_per_nm2": {"guest's_place_among_the_atoms_between_counted_from_0": 20, "repeat_in_the_plane_A": [[5.0477, 0.0, 0.0], [-1.4262, 6.1701, 0.0]], "lower_crystal": {"fills_the_heights_below_A": 3.78, "vectors_A": [[5.0477, 0.0, 0.0], [-1.4262, 6.1701, 0.0], [1.4486, 2.1125, 0.8666]], "atoms_A": [["Ru", -0.525, 2.922, 6.019], ["Ru", -3.049, 2.625, 6.741]]}, "atoms_between_A": [["Ru", 1.274, 2.462, 4.141], ["Ru", 0.205, 4.867, 4.29], ["Ru", 2.727, 4.572, 5.013], ["Ru", 3.079, 0.807, 5.154], ["Ru", 0.553, 0.514, 5.872], ["Ru", -0.526, 2.923, 6.012], ["Ru", 1.999, 2.621, 6.735], ["Ru", 0.927, 5.036, 6.888], ["Ru", 3.455, 4.741, 7.622], ["Ru", 3.814, 0.983, 7.756], ["Ru", 1.277, 0.679, 8.453], ["Ru", 0.199, 3.092, 8.634], ["Ru", 2.741, 2.797, 9.31], ["Ru", 1.641, 5.167, 9.523], ["Ru", -0.895, 4.926, 10.279], ["Ru", 4.511, 1.107, 10.336], ["Ru", 1.98, 0.862, 10.97], ["Ru", 0.961, 3.275, 11.111], ["Ru", 3.51, 2.994, 11.898], ["Ru", 2.044, 5.364, 12.316], ["P", 1.891, 1.763, 13.017], ["Ru", -0.616, 5.813, 13.132], ["Ru", 0.409, 3.48, 13.607], ["Ru", 3.959, 1.315, 14.265], ["Ru", 2.962, 3.772, 14.314], ["Ru", 1.43, 1.562, 15.197], ["Ru", 1.13, 5.364, 15.222], ["Ru", 3.62, 5.658, 15.933], ["Ru", -0.336, 3.253, 16.158], ["Ru", 2.188, 3.543, 16.852], ["Ru", 3.287, 1.145, 16.975], ["Ru", 0.753, 1.443, 17.746], ["Ru", 0.396, 5.201, 17.831], ["Ru", 2.92, 5.501, 18.564], ["Ru", 3.99, 3.091, 18.727], ["Ru", 1.469, 3.387, 19.446], ["Ru", 2.555, 0.977, 19.59], ["Ru", 0.029, 1.273, 20.309], ["Ru", -0.327, 5.033, 20.45], ["Ru", 2.198, 5.334, 21.176], ["Ru", 3.267, 2.927, 21.324]], "upper_crystal": {"fills_the_heights_above_A": 21.684, "vectors_A": [[-5.0477, 0.0, 0.0], [1.4262, -6.1701, 0.0], [-1.4486, -2.1125, 0.8666]], "atoms_A": [["Ru", 3.995, 3.089, 18.723], ["Ru", 6.518, 3.385, 19.446]]}}, "run_times": ["r²SCAN relaxation between two leads, in our DFT code (72 atoms): 11 s on one H200.", "r²SCAN relaxation of a bicrystal and its third vector, in our DFT code (169 atoms): 19 s on one H100.", "r²SCAN relaxation of a bicrystal and its third vector, in our DFT code (168 atoms): 310 s on 32 vCPUs (AMD EPYC 9755).", "r²SCAN relaxation between two leads, in our DFT code, 2 runs (73 to 217 atoms): 22 to 32 s each on one H100.", "r²SCAN transmission in our DFT code, 2 runs (109 to 325 atoms): 80 to 541 s each on one H100.", "PBEsol transmission in our DFT code, 3 runs (108 to 325 atoms): 75 to 374 s each on one H100.", "LAK transmission in our DFT code, 2 runs (109 to 325 atoms): 100 to 816 s each on one H100.", "r²SCAN transmission in our DFT code (108 atoms): 1,850 s on 32 vCPUs (AMD EPYC 9755).", "LAK transmission in our DFT code (108 atoms): 2,725 s on 32 vCPUs (AMD EPYC 9755).", "r²SCAN relaxation of a bicrystal and its third vector, in our DFT code, 2 runs (56 to 57 atoms): 125 to 237 s each on 16 vCPUs (Intel Xeon, Intel Xeon 6975P-C)."]}